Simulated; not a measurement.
{"step": "Ru(cymene)(chd)* → Ru(chd)* + cymene*", "covered_by": "cymene*, 1 in the cell, or 0.6 a nm²", "abbreviations": {"cymene": "p-cymene, C10H14", "chd": "1,3-cyclohexadiene, C6H8"}, "face": "Ru(10-15)", "about": "Part of a network of reactions for the thermal atomic layer deposition of Ru on itself. The slab was cut from the crystal at rev-vdW-DF2's lattice (a = 2.711, c = 4.276 Å), and is 7.2 Å thick, with its lowest 50% of atoms held. It has narrow (0001) terraces, between steps of both close-packed sorts. In rev-vdW-DF2's tests of this slab with Cl, CO and an adatom, a finer k-mesh than the energies' moved an energy of adsorption by up to 0.01 eV (0.6%), a wider cell (where the site was the same) by 0.01 eV (0.6%), and more held layers by 0.13 eV (7.0%), where the percentages are of those energies' mean size.", "method": "Plane-wave PAW DFT in our DFT code. rev-vdW-DF2 made the structures and vibrations, from starts that learned potentials proposed, and r²SCAN+rVV10, optB88-vdW and RPBE are single points on those structures. optB88-vdW is close kin to rev-vdW-DF2, so their agreement shows little. RPBE has no dispersion, so it binds large fragments too weakly, to the slab and to each other. A star marks what is adsorbed. Energies are electronic, with no zero-point energy unless they say so. PET-MAD ran with D3 dispersion. The slab is Ru100, with its lowest 50 atoms held, in a cell of 1.69 nm² by 25 Å, with a dipole correction. Its k-mesh is 2×2 shifted for structures and 2×2 shifted for energies, which are extrapolated from a Gaussian smearing of 0.2 eV. Each energy had a search for lower electronic states. rev-vdW-DF2's also tested for a magnet, and the other methods have spin only where it found one. In a bond or a structure the slab's atoms are marked (s) and the layer's (l), and z is from the slab's highest atom under the layer alone. Atoms count as bonded within 1.22 times the sum of their covalent radii plus 0.1 Å, and hollows of different stacking aren't told apart. Wavenumbers are with the slab held still, so by the reduced mass the stretch of a bond to one of its atoms is too low, by up to about half where that atom is much the lighter. The layer is held still too, so the stretch of a heavy atom's bond to one of its light atoms can be several times too low. The layer's copies are spectators, and whatever the equation names is added to them. Every structure has that same count, which stay whole on the slab but are arranged anew, and its energy is taken against the layer alone, as its own search arranged it, which needn't be the lowest way. What is added can squeeze the spectators into the rest of a small cell, which can cost more than on a wide face at this coverage. Only a metal atom that is added, bare or in a complex, may bond to spectators, and not if one of its ligands is their like. Any other bond to one counts as another species, and so as another step. Whether such a layer would form, or last at a process's temperature, isn't tested here. Each reactant and product is at its lowest found, in a cell of its own with the whole layer. But Ru(cymene)(chd)* was sought by landing the free molecule, so a lower form may lie behind a barrier. A path may pass through such a form, and the values still count from the given one.", "the_layer_alone_in_rev-vdW-DF2": {"copies_by_their_bonds": {"C to 1 Ru (×5); H to 1 Ru": 1}}, "search": "The learned potential PET-MAD began 32 scans, tried tops in 64 further arrangements of the spectators, and refined the lowest. A further search put DFT's top on the clean face among the spectators. Another search began from a low pose of Ru(cymene)(chd)* that DFT had relaxed. DFT tried only the lowest few paths, and a lower one may exist. Moves between sites, of the spectators too, are taken to be faster than the step.", "known_errors": ["Against 15 barriers of small molecules on Ru, Rh, Ir and NiAl, derived from measurements (three are those of functionals that match molecular beams, one of them RPBE), the mean absolute error was 0.41 eV (46% of the mean size) in rev-vdW-DF2, 0.50 (55%) in r²SCAN+rVV10, 0.35 (39%) in optB88-vdW and 0.16 (18%) in RPBE. On average rev-vdW-DF2 put the 7 from the gas 0.56 eV (77%) too low, the 5 splittings on the surface 0.29 eV (31%) too low and the 3 recombinations 0.28 eV (22%) too high. In rev-vdW-DF2, 29 differences between them of over 0.2 eV (0.87 on average) were 58% off, and 86% had the right sign. So rev-vdW-DF2 missed our pass mark (0.2 eV and 25%, with differences under 50% off and 85% right in sign). RPBE met it. Trends between faces are barely tested. No measured case had a halogen, a precursor or a large ligand, or was on Mo or a silicide.", "In all 26 whole reactions that were checked against tabulated enthalpies (of metal halides, carbonyls and RuO₄), all four methods put the way from the gaseous precursor to the film too far uphill, by a mean 1.6 to 1.9 eV a molecule (47% to 57% of the mean size). Their spread doesn't show this error, and how it's shared among the steps is unknown.", "That check is of clean faces. Among spectators only two values were checked, water's binding among O on Ru and CO's barrier to burning among O on Rh (with 0.44 of a layer, against the measured 0.5), and the mean absolute error was 0.18 eV (20% of the mean size) in rev-vdW-DF2, 0.33 (37%) in r²SCAN+rVV10, 0.18 (21%) in optB88-vdW and 0.27 (30%) in RPBE. These are too few for a pass.", "A lower arrangement may exist. A fragment that is no step's reactant has seldom had such a start.", "Of 161 random states and tops on covered faces, a search twice as long from another seed found one lower by over 0.1 eV for 29 (18%), by 1.12 eV at most, and only a higher one for 25. It found one for 1 of the 2 that had none.", "In 14 random cases with no spin in the narrower cells, VASP's r²SCAN+rVV10 gave the saddles' heights over their two ends within 0.008 eV of this program's on average (1.0% of their mean size), and 0.04 eV at worst."], "outcome": "The top is a saddle that was converged on DFT's forces, with a negative curvature along its mode. DFT relaxations from its two sides gave the structures before and after it. Those could stop at 0.05 eV/Å, so either may be a shelf and no true minimum. The Ru–C distance is already 2.55 Å in the minimum before this saddle, which is past what counts as a bond. DFT also followed that first stretch, and its top lies 0.22 eV lower in rev-vdW-DF2, though that is no converged saddle.", "top_above_the_reactants_eV": {"covered": {"rev-vdW-DF2": 0.81, "r²SCAN+rVV10": 0.81, "optB88-vdW": 0.72, "RPBE": 0.95, "range": "0.23 eV, 28% of their mean size (0.09 eV without RPBE)"}, "clean": {"r²SCAN+rVV10": 0.67, "optB88-vdW": 0.67, "RPBE": 0.78}}, "top_above_the_free_molecule_eV": {"covered": {"rev-vdW-DF2": -4.34, "r²SCAN+rVV10": -5.03, "optB88-vdW": -4.32, "RPBE": 0.04, "range": "5.07 eV, 148% of their mean size (0.71 eV without RPBE)", "signs": "differ, but only by RPBE's"}, "clean": {"rev-vdW-DF2": -5.01, "r²SCAN+rVV10": -5.73, "optB88-vdW": -4.84, "RPBE": -1.27}}, "rise_of_the_top_from_the_clean_face_eV": {"r²SCAN+rVV10": 0.7, "optB88-vdW": 0.51, "RPBE": 1.31, "signs": "agree"}, "entrance": "PET-MAD pressed the molecule through the layer onto the slab and lifted it off in several ways, and DFT relaxed only the highest point of the lowest one or two, with the height of its centre held and springs that keep its bonds from stretching far, which can raise it. A point whose layer then moved by over 0.8 Å is passed over, so the easiest way in may be lower. It lay 6.2 Å from the slab, and at 0.13 eV against the free molecule in rev-vdW-DF2. It was still 1.5 Å above the layer there, so that energy probably comes from bending the molecule or rearranging the layer, which weren't told apart. It may be a real cost of getting ready to bind, or may be the search's. The layer moved by up to 0.3 Å in that relaxation, so a point further in may lie higher.", "rates": {"about": "By transition-state theory, at kT/h over the highest in free energy of the top and the two sides, with no tunnelling, diffusion or count of equivalent paths. Where two fragments meet, a constant is per site, and is to be multiplied by both coverages. The adsorbate's atoms vibrate harmonically on a rigid slab, with imaginary modes and those under 50 cm⁻¹ raised to that, which understates the entropy of what is loosely bound. They leave out the layer's own vibrations and the entropy of its arrangements. The products apart have no energy here, so no rise to them is counted.", "°C": [200, 300, 400], "forward": {"rev-vdW-DF2_zero_point_change_to_the_top_eV": -0.05, "rev-vdW-DF2_prefactor_over_the_top_at_300_°C_per_s": "2.9e+12", "log10_rate_constant_per_s": {"rev-vdW-DF2": [4.4, 5.8, 6.8], "r²SCAN+rVV10": [4.3, 5.8, 6.8], "optB88-vdW": [5.2, 6.5, 7.4], "RPBE": [2.8, 4.6, 5.8], "range": [2.4, 1.9, 1.6], "range_without_RPBE": [0.9, 0.7, 0.6]}}, "from_the_gas": {"about": "Of an ideal gas that is trapped at every collision, and then either leaves or takes this step, on 15 sites a nm². It assumes a free way to where the path begins, which may be a ready hole in the layer, so the real chance may be orders of magnitude lower.", "collisions_per_site_and_s_at_10_Pa": [4500.0, 4100.0, 3800.0], "log10_chance_per_collision_if_the_way_in_is_free": {"rev-vdW-DF2": [0.0, 0.0, 0.0], "r²SCAN+rVV10": [0.0, 0.0, 0.0], "optB88-vdW": [0.0, 0.0, 0.0], "RPBE": [-6.1, -6.3, -6.4], "range": [6.1, 6.3, 6.4], "range_without_RPBE": [0.0, 0.0, 0.0]}}}, "in_rev-vdW-DF2": {"apart": {"Ru(cymene)(chd)*": "Ru to 5 Ru; C to 1 Ru (×7); C to 2 Ru"}, "along_the_path": {"before": {"eV_against_the_top_on_the_structures_mesh": -0.24, "parting_Ru1–C24_Å": 2.55, "bonded": "Ru to 5 Ru; C to 1 Ru (×7); C to 2 Ru"}, "top": {"eV_against_the_top_on_the_structures_mesh": 0.0, "parting_Ru1–C24_Å": 3.01, "bonded": "Ru to 5 Ru; H to 1 Ru; C to 1 Ru (×7); C to 2 Ru (×2)"}, "after": {"eV_against_the_top_on_the_structures_mesh": -0.02, "parting_Ru1–C24_Å": 3.08, "bonded": "Ru to 5 Ru; H to 1 Ru; C to 1 Ru (×6); C to 2 Ru (×2)"}}, "at_the_top": {"bonds_to_the_slab_Å": {"Ru1–Ru(s)": [2.49, 2.5, 2.57, 2.58, 2.66], "H3–Ru(s)": [1.97], "C6–Ru(s)": [2.32], "C7–Ru(s)": [2.23], "C9–Ru(s)": [2.44], "C11–Ru(s)": [2.31], "C22–Ru(s)": [2.29, 2.49], "C24–Ru(s)": [2.16], "C26–Ru(s)": [2.29, 2.5], "C28–Ru(s)": [2.19], "C30–Ru(s)": [2.19]}, "own_bonds_Å": {"C2–C6": 1.5, "C6–C7": 1.47, "C7–C9": 1.45, "C9–C11": 1.42, "C11–C12": 1.54, "C12–C14": 1.55, "C12–C18": 1.52, "C11–C22": 1.48, "C6–C24": 1.43, "C22–C24": 1.45, "C26–C28": 1.48, "C28–C30": 1.44, "C30–C32": 1.52, "C32–C35": 1.53, "Ru1–C38": 2.07, "C26–C38": 1.5, "C35–C38": 1.53}, "bader_charge_e": -1.01, "bader_charges_e": {"Ru1": 0.13, "C2": -0.01, "C6": -0.09, "C7": -0.12, "C9": -0.1, "C11": -0.09, "C12": 0.08, "C14": 0.02, "C18": -0.01, "C22": -0.15, "C24": -0.13, "C26": -0.19, "C28": -0.15, "C30": -0.14, "C32": 0.04, "C35": 0.05, "C38": -0.16}, "work_function_eV": {"the_layer_alone": 4.07, "with_it": 3.43}, "wavenumbers_cm-1": "44i 71 76 100 101 107 115 118 153 161 168 172 188 200 212 230 250 252 293 312 320 322 336 351 381 398 424 440 450 479 482 515 521 535 540 617 663 672 710 726 769 770 777 802 817 843 850 857 861 881 886 901 917 934 949 964 991 1002 1009 1029 1030 1068 1070 1088 1098 1101 1138 1147 1153 1158 1225 1229 1248 1260 1262 1274 1280 1291 1297 1308 1324 1326 1355 1358 1359 1380 1392 1392 1400 1410 1415 1435 1441 1446 1525 2536 2610 2635 2781 2806 2870 2872 2888 2904 2933 2941 2952 2953 2983 2988 2993 2995 3002 3008 3012 3018 3035", "to_the_nearest_spectators_Å": ["H3–H(l) 2.02"], "structure_Å": "Ru1 0.00 0.00 0.56; C2 3.86 -2.00 2.42; H3 4.31 -2.80 1.75; H4 2.88 -2.36 2.76; H5 4.57 -2.00 3.27; C6 3.78 -0.63 1.81; C7 5.01 0.02 1.36; H8 5.96 -0.44 1.68; C9 5.00 1.47 1.30; H10 5.99 1.94 1.36; C11 3.86 2.27 1.55; C12 3.97 3.57 2.37; H13 3.38 4.35 1.85; C14 3.42 3.37 3.80; H15 3.54 4.30 4.38; H16 3.99 2.57 4.31; H17 2.36 3.09 3.83; C18 5.39 4.11 2.53; H19 5.38 5.04 3.11; H20 6.06 3.39 3.04; H21 5.83 4.38 1.53; C22 2.57 1.56 1.70; H23 1.75 2.11 2.20; C24 2.61 0.15 2.06; H25 1.81 -0.27 2.69; C26 -2.62 -0.95 1.61; H27 -3.31 -0.09 1.80; C28 -3.22 -2.25 1.96; H29 -4.21 -2.25 2.43; C30 -2.37 -3.40 2.10; H31 -2.80 -4.24 2.66; C32 -0.89 -3.17 2.32; H33 -0.47 -3.96 2.97; H34 -0.27 -3.23 1.39; C35 -0.64 -1.78 2.94; H36 -1.13 -1.76 3.94; H37 0.44 -1.64 3.11; C38 -1.23 -0.65 2.10; H39 -1.19 0.33 2.64; Ru(s) -0.69 1.26 -1.47; Ru(s) 0.66 -1.25 -1.49; Ru(s) -2.03 -1.06 -0.60; Ru(s) 1.30 2.23 -0.08; Ru(s) 2.50 -0.19 -0.08; Ru(s) 3.88 -2.51 -0.15; Ru(s) 5.14 -0.28 -0.84; Ru(s) 3.88 2.14 -0.75; Ru(s) -4.53 -0.86 -0.01; Ru(s) -3.17 -3.35 0.06; H(l) 6.01 -3.72 2.34"}}, "doubts": ["Some of these results are doubtful; see the notes after them."], "notes_on_the_results": {"doubts": ["Ru(cymene)(chd)* has a ring that lies on the surface, and holds its Ru by only one carbon, so it's well on the way to splitting.", "On PET-MAD 6 of 56 starts of Ru(cymene)(chd)* broke up, so it may split where it reaches the slab, as most of those starts put it in a ready hole in the layer. Its state is only the lowest that stayed whole.", "Ru(cymene)(chd)* on the clean face has a ring that lies on the slab, and holds its Ru by only one carbon, so it's well on the way to splitting."]}, "run_times": ["a search for a fragment's layers with the learned potential PET-MAD (220 atoms): 4,286 s on 16 vCPUs (AMD EPYC).", "anneals by molecular dynamics, and relaxations with a learned potential, and not DFT (124 atoms): 98 s on one shared H100.", "relaxations with a learned potential, and not DFT (124 atoms): 2 s on one shared H100.", "rev-vdW-DF2 relaxation of a slab in our DFT code, 6 runs (124 atoms): 366 to 767 s each on 16 vCPUs (AMD EPYC, Intel Xeon).", "rev-vdW-DF2 single point on a slab in our DFT code, with a search for lower electronic states, 3 runs (124 to 163 atoms): 75 to 1,983 s each on 16 vCPUs (AMD EPYC, Intel Xeon).", "a search for a fragment's poses with the learned potential PET-MAD (139 atoms): 2,611 s on 16 vCPUs (AMD EPYC).", "a search for a step's saddles with the learned potential PET-MAD, 4 runs (139 to 163 atoms): 1,069 to 7,540 s each on 16 vCPUs (AMD EPYC, Intel Xeon).", "a search for a fragment's poses among spectators with the learned potential PET-MAD (163 atoms): 2,182 s on 16 vCPUs (Intel Xeon).", "rev-vdW-DF2 search for a saddle and its ends in our DFT code, with the learned potential PET-MAD choosing the steps, 3 runs (163 atoms): 1,482 to 5,446 s each on 16 vCPUs (AMD EPYC, Intel Xeon).", "r²SCAN+rVV10 single point on a slab in our DFT code, with a search for lower electronic states, 2 runs (124 to 163 atoms): 368 to 1,027 s each on 16 vCPUs (AMD EPYC, Intel Xeon).", "optB88-vdW single point on a slab in our DFT code, with a search for lower electronic states, 2 runs (124 to 163 atoms): 65 to 307 s each on 16 vCPUs (AMD EPYC, Intel Xeon).", "RPBE single point on a slab in our DFT code, with a search for lower electronic states, 2 runs (124 to 163 atoms): 129 to 159 s each on 16 vCPUs (Intel Xeon).", "rev-vdW-DF2 force constants of an adsorbate by finite differences in our DFT code, 7 runs (163 atoms): 1,231 to 2,686 s each on 16 vCPUs (AMD EPYC, Intel Xeon)."]}